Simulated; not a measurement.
{"formula": "Pd4AuSn", "space_group": "C2/m", "property": "Mössbauer parameters", "of": {"nucleus": "119Sn"}, "method": {"name": "r²SCAN", "program": "dft", "known_error": "In our tests its isomer shifts missed 27 measured ones by 0.12 mm/s on average, and its splittings were typically a quarter off, and too large for tin(II)."}, "notes": ["The parameters are for atoms at rest. Velocities are for the γ ray of 23.87 keV. The splitting has the sign of eQVzz, for the excited level's tabulated quadrupole moment Q of −132 mb (Stone, IAEA, INDC(NDS)-0833, 2021).", "The isomer shift is against CaSnO₃ or SnO₂, from the density at the nucleus by a straight line that is fitted to the measured shifts of 27 sites. How well it ranks similar crystals hasn't been tested.", "Spin–orbit coupling is left out, which can move the gradients at and beside Au and Sn. In our tests it moved some heavy elements' by next to nothing, and Bi's in Bi₂Se₃ by over half."], "values": {"sites": {"Sn": {"isomer_shift_mm_per_s": 1.5, "quadrupole_splitting_mm_per_s": -0.68, "Vzz_1e21_V_per_m2": 8.15, "asymmetry": 0.2, "Vzz_axis": "towards a neighbouring Au"}}}, "structure": {"cell": {"a": 4.871, "b": 8.514, "c": 4.847, "beta": 106.2}, "sites": [["Pd", "4g", 0, 0.3349, 0], ["Pd", "4h", 0, 0.1658, 0.5], ["Au", "2a", 0, 0, 0], ["Sn", "2d", 0, 0.5, 0.5]], "relaxed_in": "r²SCAN", "starting_structure": "a calculated one from the Alexandria database"}, "ground_state": {"method": "r²SCAN", "program": "dft", "energy_above_hull_meV_per_atom": 42, "magnetic_order": "none"}, "notes_on_the_results": {"notes": ["By Löwdin's projections, Sn's valence shell holds 1.36 s and 2.66 p electrons, of which the p orbital along the axis of Vzz holds 0.85 electrons, and the two across it 0.90 each on average. These counts move charge from anions to cations, so they compare only between sites with like neighbours, and to about 0.03 electron. In our tests an imbalance of under 0.2 electron followed the gradient poorly. In a few test crystals an s electron was worth about +3.6 mm/s of shift, and a p electron −0.4."]}, "run_times": {"this_property": ["r²SCAN single point with electric field gradients, 2 runs (6 atoms): 10 s (13×13×13 k-mesh) and 27 s (4,500 k-points) on 16 vCPUs (AMD EPYC).", "r²SCAN single point (6 atoms, 10×10×10 k-mesh): 24 s on 4 vCPUs (AMD EPYC).", "Together these used 11 vCPU-minutes."]}}